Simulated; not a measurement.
{"formula": "Ta2Ge", "space_group": "Pnma", "property": "dilute substitutional solute", "of": {"solute": "Y"}, "method": {"name": "r²SCAN supercell, relaxed in a fixed cell and corrected for its strain", "program": "dft", "known_error": "In pure non-magnetic metals, plain r²SCAN missed 22 measured heats of solution by 0.13 eV on average and up to 0.5, 32 changes of volume by 0.6 Å³ and up to 3.8, with transition metals' the worst, and 18 bindings with a vacancy by 0.07 eV and up to 0.2, and all three heats at saturation were 0.3 to 0.7 eV too high; no compound was checked."}, "notes": ["One atom of Y took the place of one of Ta or Ge in a supercell of 48 atoms that repeats every 9.8 Å, and the atoms were relaxed in the fixed cell. Each of three unlike sites was calculated.", "An element's sites are numbered in the order in which the structure lists them.", "The values leave out spin–orbit coupling."], "values": {"replaces": "Ta", "site": ["Ta", "4c", 0.0444, 0.25, 0.169], "heat_of_solution_from_its_element_eV": -0.56, "chemical_potential_of_the_replaced_atom_for_that_heat_from_its_element_eV": -0.15, "heat_of_solution_at_saturation_eV": 0.66, "change_of_volume_Å3_per_solute_atom": 8.7}, "structure": {"cell": {"a": 6.804, "b": 3.522, "c": 8.443}, "sites": [["Ta", "4c", 0.0444, 0.25, 0.169], ["Ta", "4c", 0.1393, 0.25, 0.563], ["Ge", "4c", 0.2493, 0.25, 0.8584]], "relaxed_in": "r²SCAN", "starting_structure": "a calculated one from the Open Quantum Materials Database"}, "ground_state": {"method": "r²SCAN", "program": "dft", "energy_above_hull_meV_per_atom": 6, "magnetic_order": "none"}, "notes_on_the_results": {"notes": ["Its heat of solution on Ta1 is −0.56 eV, counted from hcp Y (space group P6_3/mmc, ferromagnetic in r²SCAN, unlike the real metal; the moments lower that metal by about 40 meV per Y atom), so dissolving it gives off heat. That is for the growth of the host that favours the solute most, with a chemical potential, counted from the element at 0 K, of −0.15 eV for Ta, in equilibrium with solid Ta₅Ge₃ from our own calculations and solid Ta₃Ge from the Materials Project. The heat would be 1.44 eV on Ta2 and 4.92 eV on Ge, in the growth that favours each. At saturation the heat on Ta1 is 0.66 eV, with chemical potentials, counted from the elements at 0 K, of −1.22 eV for Y and −0.15 eV for Ta, in equilibrium with solid Ta₅Ge₃ from our own calculations, solid Ta₃Ge from the Materials Project and solid Y₂Ta₃Ge₄ from Alexandria. That heat depends on how stable solid Ta₅Ge₃ and solid Y₂Ta₃Ge₄ really are, for which only a predicted structure was used. The higher the heat at saturation, the less dissolves.", "With the Y on Ta1, relaxing moves the nearest atoms: 5 Ge by 0.04 Å outwards on average; 4 Ta by 0.06 Å outwards on average. The Y ends 0.04 Å off the site, and as nearest neighbours has 5 Ge at 2.73 to 2.95 Å and 4 Ta at 2.99 to 3.19 Å. By the cell's stress and the host's bulk modulus, each atom of Y would swell the crystal by 8.7 Å³, or 52% of a mean atom's volume. For the fixed cell's strain, 0.04 eV has been taken off its energy there. This state has no moments, and no run started with one on the solute.", "On Ta2 the Y would change the volume by +8.8 Å³, and has 4 Ge at 2.65 to 2.78 Å and 6 Ta at 2.88 to 3.17 Å. On Ge it would change the volume by +13.5 Å³, and has 9 Ta at 2.64 to 3.04 Å.", "No site between the atoms was calculated. Each cell was relaxed again after the Y had been pushed 0.3 Å off its place, so that no symmetry could hold it. That gained no more than 0.02 eV. A lower form may still have been missed. Zero-point motion and the entropy of vibrations are left out."]}, "run_times": {"this_property": ["Choice of a supercell: 3 s on 16 vCPUs (AMD EPYC).", "r²SCAN single point, 11 runs: from 12 s (12 atoms, 864 k-points) to 3.8 min (48 atoms, 3×3×3 k-mesh, spin-polarised) on 16 vCPUs, summing to 16 min.", "r²SCAN relaxation in a fixed cell, 10 runs (48 atoms, 3×3×3 k-mesh): from 27 s to 2.0 min (both of those: 5 steps) on 16 vCPUs, summing to 11 min.", "Together these used 7.1 vCPU-hours.", "Its runs, timed or not, include those on the perfect crystal, but not any shared ones behind its elements' energies and its competing phases."]}}